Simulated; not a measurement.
{"formula": "MgHg3Se4", "space_group": "P-43m", "property": "second-order optical susceptibility", "method": {"name": "r²SCAN perturbation theory to third order, for the electrons at low frequency with the ions held, on the structure from r²SCAN+rVV10", "program": "The DFT code, with our own scripts for the figures over directions", "known_error": "The error of these figures isn't known, since our tests against measurement counted no such run."}, "notes": ["The response has local fields but no excitons, and keeps r²SCAN's own gap, which is about 0.3 eV on its k-mesh, though a mesh can miss the band edges.", "A direction in square brackets is a lattice vector's.", "If spin–orbit coupling, which this response leaves out, makes the real gap narrower than r²SCAN's is without it, the electrons' response is probably larger, and if it closes or inverts the gap these values don't hold.", "The remaining notes are on the crystal's structure and ground state.", "The ground state's two gaps alone don't show whether spin–orbit coupling has inverted the bands."], "caution": "Some of these results are doubtful; see the notes after them.", "values": {"powder_d_pm_per_V": null, "largest_d_with_pump_and_harmonic_polarised_alike_pm_per_V": null}, "structure": {"cell": {"a": 6.089}, "sites": [["Mg", "1a", 0, 0, 0], ["Hg", "3c", 0, 0.5, 0.5], ["Se", "4e", 0.2437, 0.2437, 0.2437]], "relaxed_in": "r²SCAN+rVV10", "starting_structure": "a calculated one, made by putting other elements into a structure from the Materials Project or the Crystallography Open Database and relaxing it with the learned potential PET-OMat"}, "ground_state": {"method": "r²SCAN+rVV10", "program": "dft", "energy_above_hull_meV_per_atom": 37, "magnetic_order": "none"}, "notes_on_the_results": {"notes": ["This run failed a check, so its figures are only in these notes, as calculated, and aren't given as values. In r²SCAN+rVV10 the gap is only 0.29 eV, under our limit of 0.3 eV, below which a response of third order may be far off. In r²SCAN+rVV10 the least direct gap is only 0.29 eV, under our limit of 0.7 eV, below which a response of third order depends strongly on the gap, and may not be converged.", "d = χ⁽²⁾/2 in pm/V, with x, y and z along a, b and c: d₁₄ = +153, and symmetry gives the rest.", "Kurtz and Perry's root mean square over orientations, as for a powder, is 129 pm/V. With the pump and its harmonic polarised alike, d reaches 177 pm/V, along [111].", "The electrons' refractive index at low frequency is 3.092. Miller's ratio, the powder's d over the cube of the mean susceptibility of 8.56, is 0.206 pm/V. The run bounds its own numerical error at 0.13 pm/V in an entry of d.", "The remaining notes are on the crystal's structure and ground state.", "In r²SCAN+rVV10, a gap as narrow as this crystal's is often half the real one, or less."]}, "run_times": {"this_property": ["r²SCAN DFPT Raman tensors and χ⁽²⁾ with their ground state (8 atoms, 4×4×4 k-mesh, 9×9×9 k-mesh for the density and further k-points of its own for the field's response): 7.5 min on 16 vCPUs (AMD EPYC)."]}}